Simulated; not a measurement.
{"formula": "Zr3Zn3Al", "space_group": "Imm2", "property": "Bader charges", "method": {"name": "r²SCAN, with Bader's analysis of the density", "program": "our DFT code", "known_error": "In our tests on over 100 crystals, our DFT code's and VASP's mean charges of an element differed by 0.01 e in the median, and by about 0.3 e at most, in perchlorates, where our DFT code's match a calculation with all the electrons."}, "notes": ["Sites are numbered by element in the order of the structure's list, and are given only where an element's atoms differ by 0.05 e or more.", "A Bader charge is not an oxidation state: in a salt it's usually smaller, and in an alloy it also counts how the atoms share the space.", "Our own script averages the atoms' charges, and gives any maximum of the density on a bond between two like atoms of a non-metal or metalloid to those atoms.", "Electrons between the atoms, as in an electride, count as an atom's unless the density has a maximum there."], "caution": "The crystal's structure or ground state is in some doubt; see the notes after the results.", "structure": {"cell": {"a": 3.294, "b": 4.213, "c": 18.446}, "sites": [["Zr", "2a", 0, 0, 0], ["Zr", "2a", 0, 0, 0.3994], ["Zr", "2b", 0, 0.5, 0.1969], ["Zn", "2a", 0, 0, 0.558], ["Zn", "2a", 0, 0, 0.8399], ["Zn", "2b", 0, 0.5, 0.6307], ["Al", "2b", 0, 0.5, 0.7655]], "relaxed_in": "r²SCAN", "starting_structure": "a calculated one from the Alexandria database"}, "values": {"mean_charges_e": {"Zr": 1.12, "Zn": -1.18, "Al": 0.2}, "charges_of_unlike_sites_e": {"Zr1": 1.05, "Zr2": 1.02, "Zr3": 1.28, "Zn1": -1.01, "Zn2": -1.5, "Zn3": -1.05}, "mean_basin_volumes_Å3": {"Zr": 17.3, "Zn": 20.3, "Al": 15.3}}, "ground_state": {"method": "r²SCAN", "program": "our DFT code", "energy_above_hull_meV_per_atom": 56, "magnetic_order": "ferromagnetic", "kind_of_order_is_decided_in_this_method": false}, "notes_on_the_results": {"notes": ["The remaining notes are on the crystal's structure and ground state.", "The magnetic order is undecided, since the lowest states are too close to rank with confidence. DFT often gives a metal weak moments that the real one lacks, so this one's may not be real."]}, "run_times": {"this_property": ["Our DFT code, r²SCAN single point with Bader charges, 2 runs (7 atoms, 720 k-points, spin-polarised): 53 s to 1.8 min each on 16 vCPUs (AMD EPYC)."]}}